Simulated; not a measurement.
{"what": "Modifying a surface, as before an etch: NH₂ replaced by F, on GaN(10-10), with one NH₂ on each top Ga and one H on each top N", "coverage": "4 exchanges in the cell, which is 4.1 per nm², or 2/3 for each (1×1) cell of the unreconstructed face", "series": "The coverage changes, through 1, 2, 4 and 6 in the cell.", "method": "Plane-wave PAW DFT in our DFT code, with a smooth cutoff centred on 570 eV, a Γ-centred 2×2 mesh, a dipole correction, and Gaussian smearing of 0.02 eV, extrapolated to zero. Slabs and gases were relaxed in r²SCAN+rVV10. RPBE, rev-vdW-DF2 and HSE06 are single points on the r²SCAN+rVV10 structures and lattice, and of those only rev-vdW-DF2 has dispersion. The cell keeps the untreated lattice, so a modified layer can be strained. Energies have no zero-point, thermal or spin–orbit terms, and none is a barrier. Each slab's energy had a search for lower electronic states, spin-polarised ones included (a lighter one in HSE06). Each gas is the lowest of a few shapes, in each functional's own lowest spin, which needn't be the measured ground state.", "starting_surface": "Ga₄₈H₃₆N₆₀, over 98.6 Å². The slab was cut from the bulk crystal, with 4 bilayers and the same ending on its back. That and the lowest 2 bilayers are held. The best arrangements from annealing with the learned potential PET-MAD-S were at most 0.01 eV lower in DFT.", "search": "Basin hopping with short anneals, on the learned potentials PET-MAD-XS and PET-MAD-S (1.6), which have no spin, tried 6,703 structures, with the added atoms on the surface, in its bonds and beneath it. The lowest structures on like materials and with other added elements were also tried here, first on a learned potential. The surface's own atoms could move, but none was added or lost beyond the exchange, which fixes only the net composition. A structure didn't count if a molecule had come off (but for a hydride that hydrogen bonds hold), if two like added atoms had bonded, if one lay among the held atoms, or if it stood over 6 Å above the starting top. DFT calculated 16 of them and relaxed 7, with PET-MAD-S choosing the optimiser's steps. The lowest in this cell needn't be the real surface's form, nor one that it can reach.", "known_errors": "This surface's values haven't been checked against measurements. On elemental metals, r²SCAN+rVV10 overbound 14 measured adatoms by a mean 12% of their bonds (0.41 eV), and RPBE erred by 5%. Against nine measured enthalpies of reactions among main-group gases, the bare electronic energies were off by a mean 2% (0.16 eV) in r²SCAN+rVV10, 8% in RPBE, 5% in rev-vdW-DF2 and 2% in HSE06. Against four of tungsten's fluorides, which also lack spin–orbit coupling, r²SCAN+rVV10 overbound by a mean 7% (0.9 eV). Removal energies haven't been checked against measurements, and aren't etch rates. They can jump by several eV between coverages, with how well the hole heals. Of about 1,600 whose remaining atoms another calculation also reached, a fifth were over 10% lower with the rest in its lowest known form. RPBE's removal energies can be far below the others'. In one test each on Si, TiN and HfO₂, relaxing the slabs in RPBE at its own volume raised them by 1, 5 and 19% (up to 0.65 eV), which closed under a fifth of that difference. A second search, twice as hard and from another seed, ended over 0.05 eV a cell above or below the first in 3 of 78 plain overlayers, and in 33 of 76 rebuilt layers. Those 33 differed by a median 3% of the mean reaction energy (0.04 eV), and four by over 10%. On the same structures and one k-point, VASP differed from our DFT code by a mean 0.7% in both 173 reaction energies (0.01 eV) and 100 removal energies (0.03 eV).", "lowest_structure_in_r²SCAN+rVV10": "The added atoms lie on the surface, and break none of its back bonds.", "reaction_energies_eV (negative is downhill)": [{"reaction": "NH₂(surface) + HF(g) → F(surface) + NH₃(g)", "mean_from_the_starting_surface": {"r²SCAN+rVV10": -0.87, "RPBE": -0.98, "rev-vdW-DF2": -0.8, "HSE06": -0.89}, "methods_on_its_sign": "they agree", "mean_from_2_to_4_in_the_cell": {"r²SCAN+rVV10": -0.76, "RPBE": -0.87, "rev-vdW-DF2": -0.7, "HSE06": -0.78}}, {"reaction": "NH₂(surface) + 1/2 F₂(g) → F(surface) + 1/2 N₂(g) + H₂(g)", "mean_from_the_starting_surface": {"r²SCAN+rVV10": -2.68, "RPBE": -2.87, "rev-vdW-DF2": -2.67, "HSE06": -2.69}, "methods_on_its_sign": "they agree"}], "taking_off_an_atom": {"about": "The energy to take one atom of the surface into the gas, alone or with ligands from within 5 Å. PET-MAD-S ranked up to 12 unlike atoms that have enough within that reach, mostly with only their own and the nearest others, and DFT relaxed what the easiest of those left behind. That had no further search, so each value is an upper bound on its reaction's energy in this cell. A lone atom was taken from a modified site. Bonds and moves are net changes, since a like atom can drop into the hole. Only these products were tried.", "from_this_surface": [{"leaves_as": "GaF₃(g)", "its_unpaired_electrons_in_r²SCAN+rVV10": 0, "energy_eV": {"r²SCAN+rVV10": 7.54, "RPBE": 5.59, "rev-vdW-DF2": 6.83, "HSE06": 6.82}, "methods_on_the_sign": "they agree", "bonds_cut": {"Ga–N": 3, "Ga–F": 2}, "net_bonds_gained_by_the_rest": {"Ga–N": 1}, "its_ligands": "It had 1 of its 3 ligands, and took 2 from other atoms.", "atoms_tried": 2, "largest_move_of_the_rest_Å": 0.87}]}, "the_modified_layer": {"about": "All in r²SCAN+rVV10, as means over each group. For the surface's own atoms, two numbers are the values before and after the modification. Bonds are judged by distance. A back bond joins two of the starting surface's atoms, other than H and terminal groups, and counts as broken once it's 25% longer or another atom has gone into it. ICOHP (more negative for a stronger covalent bond, and not a bond energy) and the bond order ICOBI come from our DFT code's own, still provisional projection, and compare only between bonds of the same elements. Bader's charges are left out where their basins are in doubt. Löwdin's depend on the projection, and show only trends.", "added_atoms": [{"atoms": "4 F, bonded to 1 Ga", "height_over_those_Å": 1.65, "Bader_charge_e": -0.77, "Löwdin_charge_e": -0.52, "F–Ga": {"length_Å": 1.783, "ICOHP_eV": -6.81, "ICOBI": 0.62}}], "lowest_and_highest_added_atom_over_the_starting_top_Å": [-0.9, -0.9], "mean_distance_to_the_nearest_like_added_atom_Å": {"F": 3.34}, "the_surface's_atoms": [{"atoms": "4 Ga, bonded to 1 F of the added atoms", "rise_Å": -0.08, "Bader_charge_e": [1.69, 1.79], "change_of_Löwdin_charge_e": 0.15, "back_bonds_an_atom": {"before": 3.0, "kept": 3.0}, "kept_back_bonds": {"to": "N", "length_Å": [1.954, 1.933], "ICOHP_eV": [-5.46, -5.67], "ICOBI": [0.643, 0.657]}}], "broken_back_bonds_in_the_cell": 0}, "levels_eV": {"about": "The edges are the highest filled and lowest empty levels on the mesh, from the vacuum over the top face. The whole slab's are often states of its untreated back, so the upper half's take only levels with a third or more of their weight above about the starting slab's middle, and can jump by 1 eV or more as a level crosses that share. They are a thin slab's, which may be surface states, and aren't the bulk's ionisation energy or electron affinity.", "edges": {"r²SCAN+rVV10": {"before": {"whole_slab": [-5.07, -2.49], "upper_half": [-5.35, -2.49]}, "after": {"whole_slab": [-6.59, -4.01], "upper_half": [-6.62, -4.01]}}, "HSE06": {"before": {"whole_slab": [-5.7, -2.14], "upper_half": [-5.94, -2.14]}, "after": {"whole_slab": [-7.26, -3.69], "upper_half": [-7.3, -3.69]}}}, "rise_of_the_vacuum_level_over_the_held_atoms'_potential": {"r²SCAN+rVV10": 1.52, "RPBE": 1.46, "rev-vdW-DF2": 1.48, "HSE06": 1.56}}, "other_structures": {"others_that_r²SCAN+rVV10_relaxed_to_within_0.01_to_0.2_eV_a_cell": 2, "some_with_other_sites_or_bonds (which needn't be the next lowest)": [{"r²SCAN+rVV10_energy_above_this_one_eV_a_cell": 1.45, "added_atoms": "4 F bonded to 1 Ga. Broken bonds of the surface's own: 2. New ones: 2."}]}, "structure": {"about": "Relaxed in r²SCAN+rVV10, in Cartesian Å, and without its 96 deepest atoms.", "cell": [[10.845, 0.0, 0.0], [-4.937, 9.095, 0.0], [0.0, 0.0, 34.0]], "added": ["F -1.91 7.01 15.16", "F 0.56 2.46 15.16", "F 8.47 0.87 15.16", "F 6.00 5.42 15.16"], "others": ["H 2.59 3.51 15.85", "H 0.12 8.06 15.84", "H 1.57 8.84 15.83", "H 4.04 4.30 15.83", "N 0.93 8.29 15.28", "N 3.40 3.75 15.28", "H -0.92 5.05 14.46", "H 1.55 0.50 14.46", "H 7.11 3.52 14.46", "H 4.64 8.07 14.46", "H 1.82 6.63 14.41", "H 4.29 2.08 14.41", "Ga 0.51 9.05 13.63", "Ga 2.98 4.50 13.63", "Ga -2.29 7.57 13.51", "Ga 0.18 3.02 13.51", "Ga 8.21 1.49 13.51", "Ga 5.74 6.04 13.51", "N -0.75 4.72 13.50", "N 1.71 0.17 13.50", "N 7.29 3.20 13.50", "N 4.83 7.75 13.50", "N 4.51 1.67 13.49", "N 2.05 6.22 13.49", "Ga 8.37 4.56 12.63", "Ga 10.84 0.01 12.63", "N 7.45 6.26 12.63", "N 9.91 1.71 12.63", "Ga 0.33 6.08 12.62", "Ga 2.80 1.54 12.62", "Ga 3.09 7.58 12.62", "Ga 5.56 3.04 12.62", "N -0.60 7.78 12.62", "N 1.87 3.23 12.62", "N 7.11 0.19 12.62", "N 4.65 4.74 12.62"]}, "run_times": ["r²SCAN+rVV10 relaxation of the starting surface in our DFT code, with other functionals' single points (144 atoms): 1,325 s on 16 vCPUs (Intel Xeon).", "r²SCAN+rVV10 relaxations of a gas in our DFT code, with other functionals' single points, 6 runs (2 to 4 atoms): 29 to 1,851 s each on 8 vCPUs (AMD EPYC, Intel Xeon).", "r²SCAN+rVV10 relaxations with the treatment undone, in our DFT code (144 atoms): 1,412 s on 16 vCPUs (Intel Xeon).", "HSE06 single points in our DFT code, from r²SCAN+rVV10's states, 2 runs (136 to 144 atoms): 49 to 65 s each on one H100.", "basin hopping on the learned potentials PET-MAD-XS and PET-MAD-S (1.6), 2 runs (136 atoms): 1,340 to 1,729 s each on 16 vCPUs (AMD EPYC, Intel Xeon).", "r²SCAN+rVV10 relaxations of a coverage's candidates in our DFT code, with other functionals' single points (136 atoms): 3,070 s on 16 vCPUs (AMD EPYC).", "relaxations with a learned potential, and not DFT, 3 runs (136 atoms): 1 s each on one shared H100.", "r²SCAN+rVV10 relaxations of the surfaces that products leave behind, in our DFT code, with other functionals' single points (132 atoms): 1,301 s on 16 vCPUs (Intel Xeon)."]}